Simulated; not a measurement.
{"formula": "YAgMgTe3", "space_group": "P2_1/m", "property": "Seebeck coefficient against doping and temperature", "of": {"carriers": "holes"}, "method": {"name": "Boltzmann equation at a constant relaxation time, on HSE06's bands with spin–orbit coupling, as our own script fitted them to its levels and r²SCAN's", "program": "The DFT code and BoltzTraP2 26.3.1", "known_error": "In our tests on 16 doped crystals with gaps under 1 eV in r²SCAN, it missed 66 measured coefficients by 20 μV/K in the median, and nine in ten by under 70. Our checks add no k-points between the lines that a note describes, so a value can occasionally be off by several times what they show, above all where many bands cross near an edge, as in a supercell."}, "notes": ["Each mass is that of one parabolic band with as many holes and the same conductivity or Seebeck coefficient. Those are of the holes alone, and count the undoped crystal's own among them.", "The values without an axis are for grains of all orientations side by side. In so low a symmetry the axes are the conductivity's principal ones, which are found anew at each doping and temperature.", "While one sign of carrier conducts, the coefficient depends on how the relaxation time changes with energy, and not on its length. The second set of values has scattering in proportion to the density of states, which in doped crystals missed measurements by more, nearly always falling short, and sometimes had the wrong sign.", "Doping only moves the Fermi level in the static crystal's bands, which is crude at 10²¹ per cm³. Phonon drag and polarons are left out, and whether the crystal can be so doped or so heated isn't calculated.", "The remaining notes are on the crystal's structure and ground state.", "r²SCAN+rVV10 puts Cu's and Ag's filled d levels too high, so such a compound's gap is typically 0.6 to 1.1 eV too narrow, and can close.", "With spin–orbit coupling a gap in r²SCAN+rVV10 is usually too narrow, so it needn't be nearer the real one than the gap without."], "caution": "Some of these results are doubtful; see the notes after them.", "values": {"net_doping_per_cm3": [1e+18, 1e+19, 1e+20, 1e+21], "seebeck_coefficient_microvolt_per_K": {"300 K": [401, 214, 92, 42], "600 K": [540, 346, 184, 78], "900 K": [450, 431, 251, 110]}, "seebeck_coefficient_with_scattering_by_density_of_states_microvolt_per_K": {"300 K": [332, 144, 4, 6], "600 K": [437, 242, 70, 20], "900 K": [241, 312, 132, 36]}, "seebeck_coefficient_by_axis_microvolt_per_K": {"best conducting": {"300 K": [394, 205, 66, null], "600 K": [512, 317, 152, 86], "900 K": [493, 407, 230, 123]}, "second": {"300 K": [404, 220, 114, null], "600 K": [558, 364, 201, 73], "900 K": [337, 441, 257, 100]}, "third": {"300 K": [431, 249, 143, 42], "600 K": [603, 410, 236, 75], "900 K": [517, 471, 284, 101]}}, "conductivity_over_relaxation_time_1e18_per_ohm_m_s": {"300 K": [0.061, 0.58, 3.8, 21], "600 K": [0.039, 0.38, 3.1, 20], "900 K": [0.035, 0.28, 2.6, 18]}, "conductivity_over_relaxation_time_by_axis_1e18_per_ohm_m_s": {"best conducting": {"300 K": [0.12, 1.1, 6.4, 22], "600 K": [0.066, 0.63, 4.7, 22], "900 K": [0.048, 0.41, 3.5, 22]}, "second": {"300 K": [0.046, 0.43, 3.2, 22], "600 K": [0.033, 0.32, 2.8, 20], "900 K": [0.032, 0.25, 2.4, 17]}, "third": {"300 K": [0.02, 0.2, 1.9, 20], "600 K": [0.019, 0.19, 1.9, 17], "900 K": [0.024, 0.18, 1.8, 15]}}, "undoped_seebeck_coefficient_microvolt_per_K": {"600 K": -308, "900 K": -275}, "undoped_seebeck_coefficient_with_scattering_by_density_of_states_microvolt_per_K": {"600 K": -427, "900 K": -411}, "undoped_seebeck_coefficient_by_axis_microvolt_per_K": {"best conducting": {"600 K": -670, "900 K": -488}, "second": {"600 K": -23, "900 K": -123}, "third": {"600 K": 389, "900 K": 308}}, "undoped_conductivity_over_relaxation_time_1e18_per_ohm_m_s": {"600 K": 0.00078, "900 K": 0.026}, "undoped_conductivity_over_relaxation_time_by_axis_1e18_per_ohm_m_s": {"best conducting": {"600 K": 0.0012, "900 K": 0.042}, "second": {"600 K": 0.00087, "900 K": 0.026}, "third": {"600 K": 0.00026, "900 K": 0.0085}}, "undoped_carriers_of_each_sign_per_cm3": {"600 K": 6400000000000000.0, "900 K": 2.4e+17}, "fermi_level_below_the_valence_band_top_eV": {"300 K": [-0.06, 0.01, 0.11, 0.3], "600 K": [-0.19, -0.07, 0.07, 0.29], "900 K": [-0.36, -0.18, 0.01, 0.26]}, "conductivity_mass_in_electron_masses": {"300 K": [0.46, 0.49, 0.74, 1.3], "600 K": [0.72, 0.74, 0.9, 1.4], "900 K": [0.98, 0.99, 1.1, 1.6]}, "seebeck_mass_in_electron_masses": {"300 K": [0.49, 0.5, 0.7, 1.4], "600 K": [0.72, 0.73, 0.9, 1.4], "900 K": [0.96, 0.97, 1.1, 1.3]}, "highest_power_factor_over_relaxation_time_1e10_W_per_m_K2_s": {"300 K": 4.8, "600 K": 14, "900 K": 23}, "doping_at_that_power_factor_per_cm3": {"300 K": 5e+20, "600 K": 5e+20, "900 K": 6e+20}, "seebeck_coefficient_at_that_power_factor_microvolt_per_K": {"300 K": 62, "600 K": 111, "900 K": 140}, "with_a_coefficient_of_at_least_100_microvolt_per_K": {"highest_power_factor_over_relaxation_time_1e10_W_per_m_K2_s": {"300 K": 3.1}, "doping_at_that_power_factor_per_cm3": {"300 K": 7e+19}, "seebeck_coefficient_at_that_power_factor_microvolt_per_K": {"300 K": 100}}, "gap_of_these_bands_eV": 0.89}, "structure": {"cell": {"a": 8.394, "b": 4.189, "c": 9.517, "beta": 103.34}, "sites": [["Ag", "2e", 0.0858, 0.25, 0.0785], ["Y", "2e", 0.1922, 0.25, 0.7458], ["Mg", "2e", 0.667, 0.25, 0.6679], ["Te", "2e", 0.0859, 0.25, 0.3707], ["Te", "2e", 0.5834, 0.25, 0.3547], ["Te", "2e", 0.7197, 0.25, 0.9936]], "relaxed_in": "r²SCAN+rVV10", "starting_structure": "a calculated one from the Alexandria database"}, "ground_state": {"method": "r²SCAN+rVV10", "program": "dft", "energy_above_hull_meV_per_atom": 47, "magnetic_order": "none"}, "notes_on_the_results": {"notes": ["The bands are r²SCAN's, corrected by a fit to HSE06's own levels at 36 k-points. Near the edges the fit misses a point that is left out of it by about 3 meV, on average.", "The bands have a gap of 0.89 eV, against a gap of 0.61 eV in r²SCAN with spin–orbit coupling. HSE06 was made self-consistent on a thin k-mesh, which can widen a narrow gap by about 0.05 eV.", "Within 0.3 eV of their top, the valence bands have maxima at Γ (one valley) and at Γ (one valley, 0.25 eV lower).", "The sums count the calculated bands' states within 1.2 eV of the band edges, with BoltzTraP2's limit on the Fermi function's argument (fd._FD_XMAX) set to 60. For the second set, our script finds the mean squared velocity at each energy in bins of 0.005 meV, on up to eight randomly shifted k-meshes.", "BoltzTraP2 interpolated the bands from 620 k-points that symmetry leaves distinct, and misses further points near the edges by about 1 meV. The crystal's lattice planes lie up to 9.3 Å apart, so each k-point near a band edge was put on a line of 16 across the zone, at right angles to those planes. As a check, the sums were repeated with lines of half as many, and with a Fourier series that is smoother from one line to the next, each time with other random shifts. That changes the given tables of Seebeck coefficients and conductivities by 2% or less, with a coefficient's size taken as at least 86 μV/K and at most 500. Any that it changes by over 5%, or doesn't give, is null, as is an axis's coefficient wherever its conductivity is. So is any mass or power factor that rests on one, or itself changes by over 10%, or whose best doping isn't settled.", "The undoped crystal's own electrons and holes change the coefficient by 10 μV/K or more up to 10¹⁸ per cm³ at 900 K, and the second set's often at heavier doping and lower temperature too. Those values hang on the gap, and on giving electrons and holes the same relaxation time.", "The undoped values hang on the gap, and the coefficient above all on the assumption that electrons and holes have the same relaxation time. At 600 K they hold only for a perfect crystal, since a real one's defects can outnumber so few carriers. At 300 K so few carriers cross the gap that they aren't given.", "The highest power factor is sought among the dopings of 10¹⁷ to 10²¹ per cm³ that give the coefficient the carriers' own sign, and leave the Fermi level within 0.5 eV of the gap. At 300 K its coefficient is under 100 μV/K in size, so the carriers' own conduction of heat would leave a poor thermoelectric."]}, "run_times": {"this_property": ["r²SCAN single point, 2 runs (12 atoms): 15 s (30 k-points) and 25 s (120 k-points) on 4 vCPUs (AMD EPYC).", "r²SCAN single point with band energies (12 atoms, 72 k-points, bands at 141 k-points): 14 s on 16 vCPUs (AMD EPYC).", "r²SCAN single point with band energies, 2 runs (12 atoms, 72 k-points): 16 s (bands at 10 k-points) and 19 s (bands at 21 k-points) on 4 vCPUs (AMD EPYC).", "r²SCAN+SOC single point with band energies, 5 runs (12 atoms, 60 k-points): from 20 s (bands at 54 k-points) to 87 s (bands at 78 k-points) on 16 vCPUs, summing to 4.2 min.", "Gaussian-process model of a hybrid's correction to the bands, 3 runs: 1 s each on 4 vCPUs (AMD EPYC), summing to 3 s.", "HSE06+SOC single point with band energies, 3 runs (12 atoms, 12 k-points, light settings): from 73 s (bands at 9 k-points) to 1.8 min (bands at 12 k-points) on 32 vCPUs (Intel Xeon), summing to 4.5 min.", "r²SCAN+SOC single point with band energies, 5 runs (12 atoms, 60 k-points): from 35 s (bands at 87 k-points) to 2.5 min (bands at 86 k-points) on 16 vCPUs (Intel Xeon), summing to 6.9 min.", "BoltzTraP2, band interpolation and Boltzmann transport, 3 runs (12 atoms, 9 bands): from 6 s (317 irreducible k-points) to 8 s (620 irreducible k-points) on 4 vCPUs (AMD EPYC), summing to 21 s.", "BoltzTraP2, band interpolation and search for valleys (12 atoms, 9 bands, 193 irreducible k-points): 2 s on 4 vCPUs (AMD EPYC).", "Together these used 5.5 vCPU-hours."]}}